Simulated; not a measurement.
{"formula": "KInBr3", "space_group": "P-3", "property": "lattice thermal conductivity", "of": {"temperature_K": 600}, "method": {"name": "the phonons' Boltzmann equation with three-phonon, four-phonon and isotope scattering, and wave-like tunnelling between branches, on forces from r²SCAN+rVV10", "program": "The DFT code, phono3py 4.13 and FourPhonon 1.3, with our own scripts for the force constants", "known_error": "In our tests near 300 K, some in PBEsol, crystals that were too anharmonic for this method or had imaginary modes came out at 0.3 to 4 times the measured value."}, "notes": ["The crystal is taken as perfectly ordered, and any mixing of its elements on one kind of site, as in a solid solution, would usually lower the conductivity, and greatly if their masses differ widely.", "An element's sites are numbered in the order in which the structure lists them.", "Wavevectors q are in the reciprocal axes of the conventional cell.", "The remaining notes are on the crystal's structure and ground state.", "The gap of a halide in r²SCAN+rVV10 is typically 25 to 35% too narrow, by our tests."], "caution": "Some of these results are doubtful; see the notes after them.", "values": {"conductivity_W_per_m_K": null}, "structure": {"cell": {"a": 8.469, "c": 10.733}, "sites": [["K", "2c", 0, 0, 0.2379], ["K", "2d", "1/3", "2/3", 0.3714], ["In", "2d", "1/3", "2/3", 0.7428], ["In", "2d", "1/3", "2/3", 0.997], ["Br", "6g", 0.086, 0.3898, 0.1243], ["Br", "6g", 0.0956, 0.3811, 0.6193]], "relaxed_in": "r²SCAN+rVV10", "starting_structure": "a calculated one from the Materials Project"}, "ground_state": {"method": "r²SCAN+rVV10", "program": "dft", "energy_above_hull_meV_per_atom": 0, "magnetic_order": "none"}, "notes_on_the_results": {"notes": ["The conductivity isn't settled, since in displacements as large as thermal motion's at 600 K the cubic forces are 35.9% of the harmonic ones, and we trust force constants of the lattice at rest only up to 30%. The fitted force constants give no imaginary phonon.", "Its phonons' widths are on average 19.6% of their frequencies, counting none as over 100%, where we trust this perturbation theory only up to 8%. Without four-phonon scattering, whose calculated rates are unsure once they are so high, the mean width would be 12.3%. The solution itself came to 0.30 W/(m K), as a mean over directions. That and the figures below may be far off, and count as no values. In our tests, crystals that were too anharmonic mostly came out at 0.4 to 0.9 times their measured conductivities, but CuI at 4 times. The force constants were fitted to the forces in 70 randomly displaced supercells, with Born charges found by perturbation theory with r²SCAN.", "By direction, the solution came to 0.31 W/(m K) in the plane of a and b, and 0.26 along c.", "The heat capacity is 1.23 MJ/(m³ K). In displacements as large as classical thermal motion's, the cubic forces are 36% of the harmonic ones. The strongest bonds set that figure, which says little of a loosely held atom. Over all the modes, most of which carry little heat, the phonons' widths are on average 19.6% of their frequencies, and would be 12.3% without four-phonon scattering. Four-phonon collisions make 23% of the scattering of those that carry the heat.", "Half of the heat is carried by phonons below 18 cm⁻¹, and nine tenths below 62, in a spectrum that reaches 242 and whose widest gap runs from 208 to 236. Half is carried by free paths of over 5.3 nm, in modes that hold 0.44% of the heat capacity. Half is carried by phonons that are faster than 1.3 km/s, and half by those that live longer than 3.4 ps. These medians follow whichever modes still carry the heat, so more scattering can raise them.", "By frequency, in steps of 10 cm⁻¹ from zero, the shares of the heat are 14, 46, 15, 7, 4, 3, 2, 2 and 2%, with 5% above 90. By branch, counted from the lowest at each wavevector, the first 6 carry 29, 25, 19, 3, 2 and 1%, and the other 54 together 21%.", "These are the 8 modes with the largest shares of the heat on this mesh of 343 wavevectors, each with its number of equivalent wavevectors, its frequency, speed and lifetime, and their joint share: branch 1 at q = (1/7, 0, 0), ×6, 8 cm⁻¹, 1.5 km/s, 15 ps, 6.6%; branch 2 at q = (1/7, 0, 0), ×6, 10 cm⁻¹, 1.8 km/s, 10.0 ps, 6.4%; branch 3 at q = (1/7, 0, 0), ×6, 17 cm⁻¹, 2.5 km/s, 5.1 ps, 6.2%; branch 3 at q = (0, 0, 1/7), ×2, 12 cm⁻¹, 2.6 km/s, 11 ps, 3.5%; branch 2 at q = (0, 1/7, 1/7), ×6, 13 cm⁻¹, 1.7 km/s, 7.0 ps, 3.4%; branch 1 at q = (0, 1/7, 1/7), ×6, 12 cm⁻¹, 1.5 km/s, 8.5 ps, 3.2%; branch 1 at q = (1/7, 0, 1/7), ×6, 9 cm⁻¹, 1.3 km/s, 12 ps, 3.2%; branch 2 at q = (1/7, 0, 1/7), ×6, 11 cm⁻¹, 1.4 km/s, 10 ps, 3.1%. The modes nearest Γ also stand for the longer waves that the mesh misses, so their shares, and those of the lowest frequencies, depend on the mesh. The four-phonon rates are sampled at random, so the lifetime and share of a mode that is scattered mostly that way can be far off.", "It would be 12% higher without four-phonon scattering, the same with one isotope of each element, and the same by relaxation times. Tunnelling between modes gives 64% of it, or 0.19 W/(m K), which is left out of the shares of the heat above. Our own correction for the longest sound waves, which phono3py's mesh samples poorly, gives 6% of the conductivity. In grains of 100 nm, whose walls scatter every phonon, it is 0.29 W/(m K), or 97% as much. That includes 0.19 W/(m K) of tunnelling, which was calculated again with the walls' scattering added to the modes' widths. Of the heat in those grains, tunnelling aside, half is carried below 19 cm⁻¹ and nine tenths below 67, and the lowest three branches carry 70%. With tunnelling, the conductivity within such a grain is 0.30 W/(m K) along a, 0.30 along b and 0.25 along c. Tunnelling isn't calculated again for the mean values without four-phonon scattering and with one isotope of each element, but is held at 0.19 W/(m K).", "By the fitted force constants, the lowest optical mode at Γ is 28 cm⁻¹, with 62% of its kinetic energy on Br (33% on Br1 and 29% on Br2) and 37% on K (37% on K1); and the lowest mode of the waves that double the cell, at A, is 20 cm⁻¹, moving the atoms mostly perpendicular to c, with 55% of its kinetic energy on Br (39% on Br1 and 16% on Br2) and 39% on In (25% on In2 and 14% on In1). Under 40 cm⁻¹ the fit can be off by tens of cm⁻¹, and can hide a weak instability. A mode can be low because its atoms are heavy, so these shares needn't show which atom is held most loosely.", "At 600 K its phonons are strongly damped. Heat then also shifts their frequencies, which is left out, and can change the value by a third or more.", "A separate calculation of its harmonic spectrum, by frozen waves, found no imaginary mode at its own wavevectors."]}, "run_times": {"this_property": ["Drawing of randomly displaced supercells: 2 s on 4 vCPUs (AMD EPYC).", "r²SCAN+rVV10 single point, 72 runs: from 6 s (60 atoms, 2 k-points) to 25 s (100 atoms, 4 k-points) on 16 vCPUs (AMD EPYC), summing to 16 min.", "r²SCAN+rVV10 single point, 2 runs (60 atoms, 1 k-point): 15 to 16 s each on 4 vCPUs (AMD EPYC).", "r²SCAN DFPT permittivity and Born charges with their ground state (20 atoms, 24 k-points, further k-points of its own for the field's response): 21 s on 16 vCPUs (AMD EPYC).", "phono3py and FourPhonon, phonon Boltzmann transport with three-phonon scattering and randomly sampled four-phonon processes, after a fit of force constants to given forces (20 atoms, 343 three-phonon q-points): 5.3 min on 16 vCPUs (AMD EPYC).", "Together these used 5.8 vCPU-hours."]}}